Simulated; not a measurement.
{"formula": "Na2CaCdSb2", "space_group": "Pmc2_1", "property": "band gap", "method": {"name": "HSE06, without phonons or spin–orbit coupling, but for the values that name the coupling", "program": "dft", "known_error": "In our tests on 27 semiconductors to which it gave under 1 eV, HSE06 missed the measured gap by 0.2 eV on average."}, "notes": ["The change that spin–orbit coupling makes to the gap is from HSE06 made self-consistent with it.", "In our tests on 16 gaps under 4 eV, HSE06 with the coupling was 0.2 eV narrower than measured on average, and it can be 1 eV narrower in an ionic crystal.", "Coordinates of k are in the reciprocal axes of the conventional cell."], "structure": {"cell": {"a": 4.657, "b": 9.086, "c": 7.797}, "sites": [["Na", "2a", 0, 0.1702, 0], ["Na", "2b", 0.5, 0.079, 0.3196], ["Ca", "2a", 0, 0.4423, 0.3729], ["Cd", "2b", 0.5, 0.3123, 0.7124], ["Sb", "2a", 0, 0.1558, 0.6022], ["Sb", "2b", 0.5, 0.3806, 0.088]], "relaxed_in": "r²SCAN+rVV10", "starting_structure": "a calculated one, made by putting other elements into a structure from the Materials Project or the Crystallography Open Database and relaxing it with the learned potential PET-OMat"}, "values": {"band_gap_eV": 0.98, "gap_type": "indirect", "valence_top_at": "zone-boundary point k = (0, 0.5, 0)", "conduction_bottom_at": "Γ", "least_direct_gap_eV": 1.02, "least_direct_gap_at": "Γ", "band_gap_with_spin_orbit_eV": 0.79, "gap_type_with_spin_orbit": "direct, or nearly so", "least_direct_gap_with_spin_orbit_eV": 0.79}, "ground_state": {"method": "r²SCAN+rVV10", "program": "dft", "energy_above_hull_meV_per_atom": 0, "band_gap_eV": 0.82, "band_gap_with_spin_orbit_eV": 0.66, "magnetic_order": "none"}, "run_times": {"this_property": ["HSE06 single point with band energies, 2 runs (12 atoms): 15 s (18 k-points, bands at 2 k-points) and 51 s (54 k-points, bands at 6 k-points) on 16 vCPUs.", "HSE06+SOC single point with band energies (12 atoms, 18 k-points, bands at 2 k-points): 77 s on 32 vCPUs (AMD EPYC).", "Together these used 59 vCPU-minutes."]}}